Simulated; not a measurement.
{"formula": "RbBrF6", "space_group": "R-3", "property": "refractive index and optical absorption", "method": {"name": "r²SCAN by independent particles, moved to HSE06's gap, without excitons, local fields, phonons or spin–orbit coupling", "program": "dft", "known_error": "In our tests on 54 crystals with direct gaps over 1.2 eV, it missed the refractive index measured below the gap by 3% on average, while Abbe numbers were about a quarter too high, and absorption near the edge was often only half the measured."}, "notes": ["The onsets rest on HSE06's gap, which is too narrow in such halides, and leave out excitons, which lower a real edge and so take back part of that error. In our tests on five, that gap lay from 1.5 eV under the measured edge of absorption to 0.3 above it.", "Coordinates of k are in the reciprocal axes of the conventional cell.", "The remaining notes are on the crystal's structure and ground state.", "The gap of a halide in r²SCAN is typically 25 to 35% too narrow, by our tests."], "caution": "Some of these results are doubtful; see the notes after them.", "values": {"refractive_index_at_long_wavelengths": 1.71, "electronic_permittivity": 2.94, "refractive_index_at_589_nm": 1.76, "refractive_index_at_589_nm_by_polarisation": {"across c": 1.75, "along c": 1.77}, "birefringence_at_long_wavelengths": 0.016, "birefringence_at_589_nm": 0.014, "abbe_number": 23, "onset_of_direct_absorption_at_1_per_μm_eV": 5.26, "onset_above_band_gap_eV": 0.04, "onset_of_direct_absorption_at_10_per_μm_eV": 5.26, "direct_absorption_at_589_nm_per_μm": 0, "efficiency_of_an_ideal_solar_cell_0.5_μm_thick_by_direct_absorption_percent": 0.0}, "structure": {"cell": {"a": 7.639, "c": 7.58}, "sites": [["Rb", "3a", 0, 0, 0], ["Br", "3b", 0, 0, 0.5], ["F", "18f", 0.0597, 0.2216, 0.6466]], "relaxed_in": "r²SCAN", "starting_structure": "a calculated one from the Alexandria database"}, "ground_state": {"method": "r²SCAN", "program": "dft", "energy_above_hull_meV_per_atom": 0, "magnetic_order": "none"}, "notes_on_the_results": {"notes": ["Every transition is moved up by 0.94 eV, which makes the least direct gap 5.26 eV, as in HSE06. The band gap in HSE06 is 5.22 eV, and without phonons nothing is absorbed between the two.", "The transition across r²SCAN's least direct gap, at the zone-boundary point k = (0.5, 0, 0.5), is allowed: its Kane energy 2|p|²/m is 1.04 eV, as a mean over polarisations (1.6 across c and 0.00 along c). Another strong transition lies only 0.07 eV higher, and isn't counted.", "The polarisations' onsets lie close together: their spread, from where one reaches 1 per μm to where all do, is 0.01 eV.", "Up to 12 eV, the mean ε₂, smoothed by 0.1 eV, has peaks of 9.8 at 5.5 eV, 2.3 at 7.0 eV and 12 at 8.9 eV.", "Spin–orbit coupling, which is left out, narrows the least direct gap by 0.22 eV, and may move the onsets by as much."]}, "run_times": {"this_property": ["HSE06 single point with band energies (8 atoms, 54 k-points, bands at 3 k-points): 9 s on 16 vCPUs (Intel Xeon).", "r²SCAN single point with independent-particle optics (8 atoms, 162 k-points, 56 bands, k·p interpolation between the k-points): 23 s on 4 vCPUs (Intel Xeon).", "r²SCAN single point with independent-particle optics (8 atoms, 162 k-points, 1 k-point for the optics, 16 empty bands): 8 s on 4 vCPUs (Intel Xeon).", "Together these used 4.5 vCPU-minutes."]}}